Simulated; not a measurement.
{"formula": "La5Si3", "space_group": "P6_3/mcm", "property": "magnetic moments under pressure", "method": {"name": "r²SCAN, from cells of slightly less and more volume with the shape and atoms relaxed, at 0 K", "program": "dft", "known_error": "In our tests of r²SCAN on three strongly magnetic metals, the net moment's fall with pressure was within 12% of the measured one in two of them, but three times too small in YFe₂, and in 29 crystals whose d ln m/d ln V was 1 or more, another meta-GGA found no magnetic order in half, and typically differed by a factor of two in the rest."}, "notes": ["The remaining notes are on the crystal's structure and ground state.", "A real form can lie above another if it is made at high pressure or temperature. DFT can also misrank two forms, as r²SCAN puts rutile above anatase, and hcp Co above bcc.", "r²SCAN can give a metal moments that are too large, or that the real one lacks, and can choose the wrong order."], "caution": "Some of these results are doubtful; see the notes after them.", "structure": {"cell": {"a": 9.05, "c": 6.808}, "sites": [["La", "4d", "1/3", "2/3", 0], ["La", "6g", 0.2611, 0, 0.25], ["Si", "6g", 0.6147, 0, 0.25]], "relaxed_in": "r²SCAN", "starting_structure": "a calculated one from the Materials Project"}, "values": {"log_moment_slope_with_log_volume": 0.76, "hydrostatic_bulk_modulus_GPa": 51.9}, "ground_state": {"method": "r²SCAN", "program": "dft", "energy_above_hull_meV_per_atom": 31, "magnetic_order": "ferromagnetic", "kind_of_order_is_decided_in_this_method": false}, "notes_on_the_results": {"notes": ["With 2% less and more volume (steps of 0.02 in ln V), and the shape and atoms relaxed, in the same magnetic order, the pressure changes by +1.07 and −1.01 GPa, which is a bulk modulus of 51.9 GPa. Each 1% of volume changes a by 0.23% and c by 0.53%.", "The integral of the spin density's size, which is 0.34 μB per atom, changes by −1.56% when squeezed and by +1.49% when stretched, so d ln m/d ln V is 0.76. The net moment changes by −0.027 and +0.025 μB per formula unit.", "Its elastic constants didn't settle whether the structure is mechanically stable, and these results are for it with its symmetry kept.", "The remaining notes are on the crystal's structure and ground state.", "The crystal lies 31 meV per atom above another structure of this formula, a measured one (COD 1531377) in space group I4/mcm.", "The magnetic order is undecided, since the lowest states are too close to rank with confidence."]}, "run_times": {"this_property": ["r²SCAN relaxation in a fixed cell, 5 runs (16 atoms, 288 k-points, spin-polarised): from 39 s (2 steps) to 96 s (4 steps) on 16 vCPUs (AMD EPYC), summing to 5.5 min."]}}